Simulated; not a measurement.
{"formula": "TiCo4Al3", "space_group": "I4/mmm", "property": "magnetic moments under pressure", "method": {"name": "r²SCAN, from cells of slightly less and more volume with the shape and atoms relaxed, at 0 K", "program": "dft", "known_error": "In our tests of r²SCAN on three strongly magnetic metals, the net moment's fall with pressure was within 12% of the measured one in two of them, but three times too small in YFe₂, and in 29 crystals whose d ln m/d ln V was 1 or more, another meta-GGA found no magnetic order in half, and typically differed by a factor of two in the rest."}, "notes": ["The remaining notes are on the crystal's structure and ground state.", "r²SCAN puts the magnetic metals Cr, Fe and Co too low in energy beside many of their compounds, so one that has been made can seem unstable, most of all where that element is among its competing phases.", "r²SCAN can give a metal moments that are too large, or that the real one lacks, and can choose the wrong order."], "structure": {"cell": {"a": 4.096, "c": 11.3}, "sites": [["Ti", "2a", 0, 0, 0], ["Co", "8g", 0, 0.5, 0.1262], ["Al", "2b", 0, 0, 0.5], ["Al", "4e", 0, 0, 0.2518]], "relaxed_in": "r²SCAN", "starting_structure": "a calculated one from the Alexandria database"}, "values": {"log_moment_slope_with_log_volume": 2.55, "hydrostatic_bulk_modulus_GPa": 175}, "ground_state": {"method": "r²SCAN", "program": "dft", "energy_above_hull_meV_per_atom": 14, "magnetic_order": "antiferromagnetic"}, "notes_on_the_results": {"notes": ["With 2% less and more volume (steps of 0.02 in ln V), and the shape and atoms relaxed, in the same magnetic order, the pressure changes by +3.66 and −3.33 GPa, which is a bulk modulus of 175 GPa. Each 1% of volume changes a by 0.34% and c by 0.31%.", "The integral of the spin density's size, which is 0.51 μB per atom, changes by −5.01% when squeezed and by +5.17% when stretched, so d ln m/d ln V is 2.55."]}, "run_times": {"this_property": ["r²SCAN relaxation in a fixed cell, 5 runs (8 atoms, 864 k-points, spin-polarised): from 11 s (1 step) to 17 s (3 steps) on 16 vCPUs (AMD EPYC), summing to 68 s."]}}